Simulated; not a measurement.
{"formula": "Ca2Pt9Ga6", "space_group": "P6/mmm", "property": "optical response and colour of a metal", "method": {"name": "r²SCAN", "program": "dft", "known_error": "In our tests on 21 metals, its reflectance near 633 nm missed the measured one by 4 percentage points in the median, but by 19 to 28 in copper, TiN and AuAl₂, and in an earlier test by 38 in VN."}, "notes": ["The spectrum is that of independent particles, without local fields or spin–orbit coupling. The free electrons' damping isn't calculated, but taken as 0.1 eV. The transitions between bands are smeared by 0.1 eV, and their lifetimes, which would smooth peaks and dips, are left out.", "A reflectance is a flat surface's at normal incidence, and the colour is that of its mirror reflection in daylight. They and ε are means over polarisations. The film is free-standing and has that mean ε, and the sunlight is AM1.5G. The sphere is far smaller than the wavelength, and a value for a range is a mean over photon energy.", "The lowest plasmon is taken as the first energy at which ε₁ rises through zero with an ε₂ under 2, or under 5 if that zero is sharp. The strongest peak of energy loss can lie far higher. Over 8 eV ε₁ often grazes zero, so the plasmon can be many eV wide, and another zero could have counted. Its energy hasn't been tested against measurement."], "values": {"unscreened_plasma_energy_of_free_electrons_eV": 6.01, "least_unscreened_plasma_energy_over_polarisations_eV": 3.78, "polarisation_of_plasmon_and_onset": "along c", "lowest_plasmon_eV": 12.86, "interband_onset_eV": null, "reflectance_percent": {"450 nm": 62, "550 nm": 65, "633 nm": 68, "650 nm": 68}, "permittivity_at_633_nm": {"ε1": -8.1, "ε2": 17}, "interband_ε2": {"0.5 eV": 22, "0.75 eV": 20, "1 eV": 26, "1.25 eV": 21, "1.5 eV": 17, "2 eV": 16, "3 eV": 7.1, "5 eV": 4.8}, "plasmonic_quality_−ε1/ε2_at_633_nm": 0.47, "colour_CIELAB": {"L*": 85, "a*": 0, "b*": 4, "C*": 4}, "sunlight_absorbed_by_an_opaque_piece_percent": 35, "daylight_through_a_10_nm_film_percent": 28, "width_of_hyperbolic_range_eV": 0.0, "absorption_of_a_small_sphere_in_water_um2_per_um3": {"400 to 700 nm": 19, "700 to 1350 nm": 4.1}, "mean_interband_ε2_from_800_to_2500_nm": 21}, "structure": {"cell": {"a": 5.596, "c": 11.724}, "sites": [["Ca", "2e", 0, 0, 0.1956], ["Pt", "3f", 0.5, 0, 0], ["Pt", "6i", 0.5, 0, 0.332], ["Ga", "2d", "1/3", "2/3", 0.5], ["Ga", "4h", "1/3", "2/3", 0.1655]], "relaxed_in": "r²SCAN", "starting_structure": "a calculated one from the Alexandria database"}, "ground_state": {"method": "r²SCAN", "program": "dft", "energy_above_hull_meV_per_atom": 82, "magnetic_order": "none"}, "notes_on_the_results": {"notes": ["The free electrons' plasma energy is 6.01 eV (3.8 across c and 8.9 along c). The plasmon is given for light polarised along c, where the crystal conducts best. That polarisation's ε₁ first rises through zero at 5.73 eV, but with an ε₂ of 3.8 that is too damped to count as a plasmon. With such a loss a zero counts only if its width is under a fifth of its energy, and this one's width is 1.68 eV. The lowest zero that is sharp, or has little loss, is the plasmon at 12.86 eV.", "Up to 8 eV, the mean ε₂ of the transitions between bands has local peaks of 27 at 1.0 eV and 5.8 at 6.6 eV. For light polarised along c, the ε₂ of the transitions between bands is already over 1 at 0.3 eV, the lowest energy that is looked at, so no onset is given. A clear window, in which it stays under 1 just above the plasmon, is looked for only where the plasmon lies under 5 eV.", "At 633 nm, by axis, ε is −0.96 + 23i across c and −23 + 5.8i along c. Depending on the polarisation, it reflects 57% across c and 90% along c, a contrast of 34 points by the unrounded values.", "Between 0.5 and 5 eV, a small sphere of it in water absorbs with its most prominent peak at 3.62 eV, where its cross-section for each volume is 70 μm² per μm³ and ε is −3.3 + 3.9i for the polarisation that absorbs most. The sphere's plasmon needs ε₁ near −3.5 and a small ε₂.", "From 3.75 eV to 5.73 eV, ε₁ is negative for one polarisation and positive for another, and that is the widest of several such stretches. But to count as hyperbolic it has to be larger in size than ε₂ in both, and no such range is 0.05 eV wide. Within that stretch it comes nearest at 4.92 eV, where ε is 1.1 + 5.1i across c and −1.3 + 4.4i along c."]}, "run_times": {"this_property": ["r²SCAN single point with independent-particle optics (17 atoms, 256 k-points, 280 bands, k·p interpolation between the k-points): 8.8 min on 4 vCPUs (Intel Xeon)."]}}